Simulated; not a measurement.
{"formula": "Na3PS4", "space_group": "P-42_1c", "property": "relaxed structure and ground state", "method": {"name": "SCAN", "program": "VASP 6.6.1", "in_general": "The crystal is relaxed with density functional theory in VASP, a plane-wave PAW code, using SCAN, a meta-GGA functional, with spin. DFT starts from a learned potential's guess (PET-MAD or PET-OMat) where that lies near the starting structure, and from the starting structure too where the guess goes far. A few collinear magnetic orders are tried wherever a moment survives, and the relaxation keeps the starting symmetry unless such an order lowers it. All this is at 0 K, for perfectly ordered crystals, without zero-point energy, spin–orbit coupling, a Hubbard U or long-range dispersion forces. VASP gives the energies, forces and stresses, and our own optimiser moves the atoms and the cell, with the stress corrected for the finite cutoff."}, "values": {"volume_Å3_per_atom": 20.94, "density_g_per_cm3": 2.26, "formation_energy_eV_per_atom": -1.069, "band_gap_eV": 2.68, "least_direct_gap_eV": 2.68, "magnetic_order": "none"}, "structure": {"cell": {"a": 6.884, "c": 7.068}, "sites": [["Na", "2a", 0, 0, 0], ["Na", "4d", 0, 0.5, 0.0851], ["P", "2b", 0, 0, 0.5], ["S", "8e", 0.1515, 0.192, 0.3345]], "relaxed_in": "SCAN", "starting_structure": "a measured one from the Crystallography Open Database", "before_relaxation": {"space_group": "P-42_1c", "cell": {"a": 6.959, "c": 7.083}, "sites": [["Na", "2a", 0, 0, 0], ["Na", "4d", 0, 0.5, 0.0719], ["P", "2b", 0, 0, 0.5], ["S", "8e", 0.1545, 0.1859, 0.3339]]}}, "measured": ["Measured at 300 K: a = 6.959 Å and c = 7.083 Å (Nishimura et al., Journal of Materials Chemistry A, 2017; COD 7229732). The relaxed volume is 2.4% smaller. In the measured cell, the relaxed fractional coordinates put every atom within 0.10 Å of its measured place."], "notes_on_the_results": {"notes": ["Relaxed Na₃PS₄: space group P-42_1c, 16 atoms in the primitive cell, 20.94 Å³ per atom, 2.26 g/cm³", "Neighbours: Na1 has 8 S (4 at 2.90 and 4 at 3.41 Å) [NaS₈ triangular dodecahedron]. Na2 has 6 S (2 at 2.80 and 4 at 2.95 Å). P has 4 S at 2.05 Å. S has 1 P at 2.05 Å and 5 Na (4 at 2.80 to 2.95 and 1 at 3.41 Å). The shortest Na–Na distance is 3.49 Å and Na–P 3.49 Å.", "Formation energy: −1.069 eV per atom, from bcc Na (space group Im-3m), black P (space group Cmce; measured enthalpies usually start from red P or else from white P, which lies higher) and orthorhombic S₈ (space group Fddd).", "Magnetism: no moments survive from a start with parallel spins.", "Band gap (SCAN): 2.68 eV, direct, at Γ."]}, "run_times": {"this_calculation": ["VASP, SCAN single point, 2 runs (16 atoms): 3.2 min (54 k-points) and 3.5 min (3×3×3 k-mesh, spin-polarised, light settings) on 4 vCPUs (AMD EPYC).", "The learned potential PET-OMat, finite-difference Hessian to precondition DFT's relaxation (16 atoms): 10 s on 4 vCPUs (AMD EPYC).", "VASP, SCAN relaxation (16 atoms, 3×3×3 k-mesh, 3 steps): 7.5 min on 16 vCPUs (AMD EPYC).", "VASP, SCAN single point with band energies (16 atoms, 36 k-points, bands at 45 k-points): 3.5 min on 16 vCPUs (AMD EPYC).", "Together these used 3.4 vCPU-hours."]}}